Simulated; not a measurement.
{"material": "amorphous SiO₂/largely crystalline HfO₂ with an oxide layer of 75% Sn and 25% Tm", "family": "dipole layers between amorphous silica and largely crystalline hafnia", "design": {"dopant": "Sn", "codopant": "Tm", "share": 25}, "added_cations_1e14_per_cm2": {"Sn": 5.44, "Tm": 1.81}, "method": "Learned potentials made this structure. NEP89 quenched the two films, and PET-MAD relaxed them, and then, with every mass set to 25 u, melted the middle of the stack at 5000 K, held it at 3200 K for 4.5 ps, cooled it to 1400 K in 9 ps and then to 100 K, and relaxed it. r²SCAN in our DFT code at 500 eV (PAW, Γ point, dipole correction) then relaxed it for up to 12 steps, towards 0.12 eV/Å. Atoms tagged 0 stayed where the potentials put them, and those tagged 2 moved as one body. The undoped stacks' and crystalline oxides' values were calculated beforehand in our DFT code, with the same PAW files. A threshold shift is the vacuum step of a blank, which is the same stack with a layer of HfO₂, less this stack's. The learned potential is poor for open 4f shells, so it melted Lu in place of Tm, and only the DFT relaxation tells the two apart. There Tm is trivalent, with its 4f electrons held in the core, so their levels are left out of the gap.", "check_against_measurements": "This method missed its check: for six elements, differences between mean shifts were 0.32 V off, where 0.25 was allowed and predicting no change gives 0.44. That supports a large change's direction, and not its size. The other quantities are unchecked. No measured shift was compared for Sn. No measured shift was compared for Tm.", "limits": "There is no silicon channel, gate metal or fixed charge, and the layer was put at the interface by hand. The potentials have no explicit long-range electrostatics. PET-MAD's energies favour large dipoles more than r²SCAN's do, so it probably exaggerates differences between layers. The slab's free faces can set its gap. The melt's height is fixed by an assumed volume for each oxide, which the added thickness mostly repeats.", "note": "This is one small glass. Its step scatters from glass to glass by 0.6 to 1.2 V, depending on the layer, so only the mean of many is a prediction. A state's shares are as our DFT code divides it among the atoms, and another division would give other shares.", "caution": "Some of these results are doubtful; see the notes after them.", "zero_of_the_shifts": "The blank only adds HfO₂ to HfO₂, which should shift nothing, yet its vacuum step lies 0.26 ± 0.05 V from that of the stack with no layer, for an unknown cause. So the zero of these shifts is unsure by about that much, and those from the blank were mostly more negative than the measured ones. This layer's mean shift is negative from the blank and positive from the stack with no layer, so the calculation doesn't show which way it moves a threshold.", "threshold_shift_of_all_cells_V": {"mean": -0.07, "standard_error": 0.075, "cells": 117, "mean_from_the_stack_with_no_layer": 0.19}, "left_out_of_the_mean_because": "the gap was under 0.2 eV", "r2SCAN": {"vacuum_step_hafnia_less_silica_eV": -1.566, "slab_gap_eV": 0.018, "highest_filled_state_shares": {"Si": 0.0, "O": 0.96, "Hf": 0.02, "Tm": 0.01, "Sn": 0.0}, "lowest_empty_state_shares": {"Si": 0.02, "O": 0.52, "Hf": 0.0, "Tm": 0.0, "Sn": 0.46}, "threshold_shift_V": -0.128, "largest_force_left_eV_per_angstrom": 0.629, "dopants": {"Sn": {"effective_coordination_number": 4.45, "oxygen_bond_angstrom": 2.005, "share_of_its_oxygens_on_Si": 0.57, "share_of_its_oxygens_on_Hf": 0.39}, "Tm": {"effective_coordination_number": 4.66, "oxygen_bond_angstrom": 2.19, "share_of_its_oxygens_on_Si": 0.7, "share_of_its_oxygens_on_Hf": 0.4}}, "Si_O_Si_bridges": 38, "oxygens_on_one_Si": 21, "O_O_bonds": 0}, "structure_from_the_learned_potentials": {"cell_angstrom": [10.5, 10.5, 29.0], "elements": "Si O O O O O Si O O O O O Si Si O Si O O O Si O O O Si O Si Si Si O O Si Si O Si Si Si O O O Si Si O Si O O Si O O O O O Si O Si O O O O Si O Si O Si O O O O O O O O O O O O O O O Hf Hf O O O O O Hf Hf Hf Hf O O O O O O O Hf O Hf Hf O Hf O Hf Hf O O O O O Hf O O O O O O Hf O O O Hf O O Hf Hf O Hf O O Hf O Hf Hf O Hf O O O O O O Hf Hf O O O O O O O O Tm Sn Tm O O O Sn Sn Sn O O Sn Sn O O", "tags": "11011111001111111000010010000111011000100000100000101010101000101110011111122212122121211121221121222221222111211212211212111112221221221112221111111111111111111111111", "positions_angstrom": [[9.857, 1.273, 11.535], [9.791, 2.623, 12.396], [5.498, 1.942, 7.639], [4.926, 8.455, 11.826], [1.662, 1.708, 13.912], [3.518, 8.018, 9.688], [2.567, 6.774, 9.295], [0.564, 0.236, 12.109], [8.62, 5.064, 6.539], [3.021, 6.167, 7.845], [3.187, 0.749, 11.95], [6.894, 6.483, 11.654], [4.847, 8.745, 10.256], [6.857, 7.172, 13.151], [2.8, 4.566, 15.838], [7.878, 8.863, 18.935], [9.209, 7.573, 11.154], [2.45, 4.68, 5.636], [6.457, 4.384, 7.868], [3.416, 8.642, 6.1], [3.221, 0.674, 7.279], [8.124, 5.915, 9.188], [1.993, 8.897, 6.896], [6.089, 3.212, 6.817], [7.222, 10.453, 18.738], [8.752, 9.887, 7.161], [2.376, 6.126, 6.33], [6.188, 8.374, 7.651], [5.011, 3.895, 5.813], [3.681, 1.981, 9.735], [2.525, 5.292, 12.022], [4.369, 1.14, 10.939], [9.232, 0.253, 5.862], [8.344, 6.267, 10.803], [10.052, 4.219, 12.514], [0.744, 7.982, 7.423], [3.233, 3.182, 7.632], [9.786, 8.64, 7.334], [1.105, 7.468, 8.95], [7.53, 5.58, 7.655], [8.826, 3.444, 6.44], [0.48, 1.343, 7.479], [0.002, 1.269, 5.92], [3.533, 9.895, 5.07], [2.703, 5.582, 10.392], [3.462, 3.5, 6.032], [7.404, 2.807, 5.969], [4.726, 8.61, 7.033], [8.807, 0.345, 8.48], [3.287, 2.171, 5.126], [4.691, 2.197, 14.532], [3.953, 1.818, 8.181], [2.256, 9.534, 13.646], [2.821, 0.724, 5.673], [3.469, 4.147, 12.819], [9.991, 2.781, 5.512], [8.108, 6.572, 13.944], [9.069, 2.975, 7.982], [1.47, 7.516, 15.589], [6.768, 6.92, 7.233], [9.789, 1.638, 8.539], [0.836, 6.633, 6.492], [1.968, 0.456, 12.936], [7.237, 9.408, 6.987], [4.827, 10.348, 10.078], [10.3, 1.777, 10.042], [9.95, 4.485, 14.105], [3.229, 7.18, 5.419], [1.272, 0.677, 5.158], [9.016, 4.935, 11.493], [7.273, 8.79, 13.131], [6.088, 8.347, 9.27], [1.037, 1.933, 20.071], [9.034, 5.303, 20.326], [8.987, 1.856, 20.31], [10.115, 5.391, 23.881], [2.058, 5.397, 23.92], [7.626, 3.649, 22.112], [2.587, 1.974, 18.563], [0.91, 0.141, 23.501], [5.458, 7.024, 14.056], [10.152, 3.64, 21.924], [2.059, 8.89, 23.92], [6.467, 3.505, 18.2], [4.859, 5.403, 23.862], [10.432, 0.264, 19.706], [3.49, 8.895, 22.386], [10.407, 3.698, 19.716], [2.254, 5.087, 17.693], [6.292, 8.55, 19.61], [4.861, 1.902, 23.864], [8.394, 5.621, 16.652], [10.152, 7.143, 21.924], [4.9, 7.147, 21.904], [1.373, 8.776, 16.614], [2.654, 6.748, 12.671], [8.743, 5.398, 22.408], [3.723, 5.361, 20.336], [8.742, 1.898, 22.408], [0.91, 7.143, 23.503], [7.628, 7.15, 22.113], [6.151, 0.151, 23.496], [4.859, 8.9, 23.86], [2.552, 8.883, 18.421], [0.911, 3.642, 23.503], [2.372, 0.143, 22.102], [4.9, 3.646, 21.908], [3.793, 8.967, 20.097], [3.184, 6.926, 18.216], [0.923, 8.642, 19.676], [6.152, 3.65, 23.495], [6.227, 5.366, 20.026], [3.07, 7.407, 15.229], [7.299, 5.4, 23.925], [3.704, 1.952, 20.306], [2.374, 3.646, 22.106], [10.115, 8.899, 23.88], [5.093, 7.56, 16.248], [0.813, 5.608, 19.257], [2.061, 1.892, 23.92], [9.091, 10.051, 14.752], [6.152, 7.15, 23.493], [8.941, 3.665, 18.409], [0.24, 7.6, 14.48], [4.908, 6.877, 19.653], [7.592, 5.267, 18.399], [8.904, 9.095, 20.301], [3.491, 1.895, 22.388], [7.302, 1.902, 23.93], [7.624, 0.152, 22.114], [5.092, 3.615, 19.786], [7.299, 8.902, 23.926], [3.49, 5.398, 22.388], [5.402, 0.05, 19.797], [2.371, 7.146, 22.101], [8.742, 8.901, 22.407], [6.601, 0.828, 16.078], [5.706, 6.393, 17.75], [1.178, 3.412, 18.05], [4.899, 0.148, 21.907], [10.119, 1.892, 23.877], [10.15, 0.139, 21.921], [10.078, 7.111, 19.825], [7.778, 1.954, 18.638], [0.884, 6.216, 16.429], [4.944, 9.62, 14.664], [3.698, 3.736, 18.32], [4.211, 9.138, 17.138], [6.856, 8.337, 16.203], [9.147, 9.064, 17.828], [4.454, 0.85, 18.221], [1.548, 0.18, 18.322], [9.43, 9.038, 12.623], [5.667, 3.409, 13.043], [10.234, 10.197, 16.532], [8.236, 7.182, 18.922], [2.878, 1.637, 16.38], [8.653, 0.26, 11.676], [3.775, 8.212, 13.42], [7.12, 9.797, 14.904], [4.602, 0.605, 16.134], [9.59, 1.083, 18.007], [5.53, 1.935, 11.664], [2.893, 2.999, 14.736], [9.539, 6.048, 15.189], [6.295, 1.875, 20.114], [1.055, 4.635, 12.105]]}, "structure_after_r2SCAN": {"cell_angstrom": [10.5, 10.5, 29.0], "elements": "Si O O O O O Si O O O O O Si Si O Si O O O Si O O O Si O Si Si Si O O Si Si O Si Si Si O O O Si Si O Si O O Si O O O O O Si O Si O O O O Si O Si O Si O O O O O O O O O O O O O O O Hf Hf O O O O O Hf Hf Hf Hf O O O O O O O Hf O Hf Hf O Hf O Hf Hf O O O O O Hf O O O O O O Hf O O O Hf O O Hf Hf O Hf O O Hf O Hf Hf O Hf O O O O O O Hf Hf O O O O O O O O Tm Sn Tm O O O Sn Sn Sn O O Sn Sn O O", "tags": "11011111001111111000010010000111011000100000100000101010101000101110011111122212122121211121221121222221222111211212211212111112221221221112221111111111111111111111111", "positions_angstrom": [[9.93, 1.116, 11.483], [9.838, 2.408, 12.428], [5.498, 1.942, 7.639], [4.947, 8.065, 11.78], [1.596, 1.516, 14.012], [3.504, 8.14, 9.646], [2.582, 6.874, 9.228], [0.71, 0.145, 11.997], [8.62, 5.064, 6.539], [3.021, 6.167, 7.845], [3.315, 1.014, 12.169], [6.848, 6.121, 11.608], [4.883, 8.675, 10.298], [6.869, 6.826, 13.11], [2.711, 4.402, 15.718], [7.87, 8.567, 18.744], [9.157, 7.292, 11.222], [2.45, 4.68, 5.636], [6.457, 4.384, 7.868], [3.416, 8.642, 6.1], [3.221, 0.674, 7.279], [8.15, 5.824, 9.175], [1.993, 8.897, 6.896], [6.089, 3.212, 6.817], [7.192, 10.097, 18.513], [8.752, 9.887, 7.161], [2.376, 6.126, 6.33], [6.188, 8.374, 7.651], [5.011, 3.895, 5.813], [3.667, 1.804, 9.737], [2.406, 5.303, 11.792], [4.426, 1.182, 11.007], [9.232, 0.253, 5.862], [8.332, 5.993, 10.781], [10.121, 4.002, 12.401], [0.744, 7.982, 7.423], [3.233, 3.182, 7.632], [9.786, 8.64, 7.334], [1.099, 7.516, 8.96], [7.53, 5.58, 7.655], [8.826, 3.444, 6.44], [0.48, 1.343, 7.479], [0.002, 1.269, 5.92], [3.533, 9.895, 5.07], [2.739, 5.652, 10.26], [3.462, 3.5, 6.032], [7.404, 2.807, 5.969], [4.726, 8.61, 7.033], [8.807, 0.345, 8.48], [3.287, 2.171, 5.126], [4.845, 2.566, 14.342], [3.953, 1.818, 8.181], [2.351, 9.438, 13.522], [2.821, 0.724, 5.673], [3.474, 4.247, 12.491], [9.991, 2.781, 5.512], [7.956, 5.982, 13.916], [9.069, 2.975, 7.982], [1.439, 7.244, 15.486], [6.768, 6.92, 7.233], [9.789, 1.638, 8.539], [0.836, 6.633, 6.492], [2.036, 0.395, 12.915], [7.237, 9.408, 6.987], [4.952, 10.272, 10.499], [10.328, 1.73, 10.039], [10.242, 4.351, 13.974], [3.229, 7.18, 5.419], [1.272, 0.677, 5.158], [8.991, 4.649, 11.439], [7.393, 8.392, 13.158], [6.103, 8.382, 9.274], [0.92, 1.57, 19.861], [8.921, 5.033, 20.065], [8.882, 1.456, 20.037], [10.031, 5.052, 23.67], [1.974, 5.058, 23.71], [7.542, 3.31, 21.902], [2.49, 1.65, 18.486], [0.826, -0.197, 23.29], [5.42, 6.698, 13.96], [10.069, 3.302, 21.713], [1.975, 8.552, 23.71], [6.389, 3.242, 17.976], [4.776, 5.064, 23.651], [10.253, -0.117, 19.461], [3.407, 8.557, 22.175], [10.325, 3.31, 19.543], [2.241, 4.796, 17.668], [6.313, 8.182, 19.447], [4.777, 1.563, 23.653], [8.384, 5.212, 16.488], [10.068, 6.804, 21.714], [4.817, 6.809, 21.693], [1.407, 8.552, 16.44], [2.391, 6.71, 12.559], [8.659, 5.06, 22.198], [3.636, 5.016, 20.063], [8.659, 1.56, 22.197], [0.827, 6.805, 23.292], [7.544, 6.812, 21.902], [6.067, -0.188, 23.285], [4.776, 8.561, 23.649], [2.525, 8.623, 18.294], [0.828, 3.304, 23.292], [2.288, -0.196, 21.892], [4.816, 3.307, 21.697], [3.792, 8.599, 19.931], [3.123, 6.663, 18.063], [0.914, 8.283, 19.478], [6.069, 3.311, 23.284], [6.179, 5.069, 19.854], [3.04, 7.122, 15.081], [7.216, 5.062, 23.714], [3.6, 1.741, 20.13], [2.291, 3.307, 21.895], [10.032, 8.56, 23.669], [5.127, 7.141, 16.087], [0.794, 5.23, 19.18], [1.978, 1.553, 23.709], [9.08, 9.883, 14.642], [6.069, 6.812, 23.282], [8.857, 3.318, 18.242], [0.18, 7.396, 14.4], [4.842, 6.561, 19.51], [7.56, 4.96, 18.244], [8.852, 8.725, 20.116], [3.408, 1.556, 22.178], [7.219, 1.563, 23.72], [7.54, -0.187, 21.903], [5.033, 3.31, 19.589], [7.216, 8.563, 23.715], [3.407, 5.059, 22.177], [5.43, -0.368, 19.705], [2.288, 6.807, 21.89], [8.658, 8.562, 22.196], [6.52, 0.588, 16.031], [5.677, 6.043, 17.586], [1.121, 3.092, 17.881], [4.815, -0.19, 21.696], [10.036, 1.554, 23.666], [10.067, -0.2, 21.71], [10.073, 6.767, 19.646], [7.654, 1.652, 18.335], [0.827, 5.994, 16.369], [5.001, 9.427, 14.477], [3.652, 3.352, 18.078], [4.216, 8.696, 16.935], [6.856, 8.077, 16.134], [9.324, 9.076, 17.821], [4.232, 0.27, 18.221], [1.436, -0.11, 18.093], [9.529, 8.826, 12.583], [5.318, 3.628, 12.719], [10.44, 10.139, 16.268], [8.349, 6.968, 18.495], [3.026, 1.258, 16.221], [8.777, 0.038, 11.607], [3.736, 7.981, 13.329], [7.136, 9.541, 14.842], [4.61, 0.045, 16.202], [9.516, 0.929, 17.648], [5.633, 2.154, 11.482], [2.915, 2.73, 14.859], [9.536, 5.774, 15.086], [6.194, 1.528, 19.816], [1.055, 4.428, 11.78]]}, "notes_on_the_results": {"known_limit": "Where our DFT code holds a lanthanide's 4f shell in the core, it uses pslibrary's PAW files with an added f projector. That projector was set by agreement with VASP, so a repeat in VASP isn't wholly independent. "}, "run_times": ["melt and quench of 2 cells with the learned potential PET-MAD, 64 runs (167 atoms): 2,134 to 5,450 s each on 4 vCPUs (AMD EPYC, Intel Xeon).", "r²SCAN relaxation in our DFT code, 127 runs (167 atoms): 148 to 1,973 s each on 16 vCPUs (AMD EPYC, Intel Xeon).", "HSE06 single point in our DFT code, 4 runs (167 atoms): 492 to 807 s each on 16 vCPUs (AMD EPYC)."]}